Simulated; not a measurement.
{"formula": "DyErAg2O4", "space_group": "P-3m1", "property": "effective masses", "method": {"name": "r²SCAN without spin–orbit coupling or phonons, as the bare bands' conductivity masses, averaged over each edge's carriers at 300 K", "program": "Our DFT code and BoltzTraP2 26.3.1", "known_error": "We have no test with 4f electrons in the core, and in our tests against HSE06 with spin–orbit coupling, r²SCAN's mean masses were 8% off for the electrons of 12 semiconductors and 13% off for the holes of nine, which were mostly too light."}, "notes": ["A carrier's mass is the harmonic mean over directions.", "The distance to the next band is the least at one k-point, among the states within 0.1 eV of the edge.", "Real 4f levels, which are left out, can lie within the gap, and then take the place of a band edge.", "The remaining notes are on the crystal's structure and ground state.", "Dy and Er are calculated as trivalent, with their 4f electrons held in the core, so those moments and levels are left out. Their PAW files are pslibrary's, regenerated with an added f projector that was set by agreement with VASP.", "r²SCAN puts Cu's and Ag's filled d levels too high, so such a compound's gap is typically 0.8 to 1.5 eV too narrow, and can close."], "values": {"electron_mass_mₑ": 0.6, "electron_masses_by_direction_mₑ": {"in the ab plane": 0.87, "along c": 0.37}, "electron_density_of_states_mass_mₑ": 0.63, "effective_density_of_conduction_states_at_300_K_per_cm3": 1.3e+19, "conduction_bottom_at": "Γ", "distance_to_the_next_conduction_band_eV": 1.11, "hole_mass_mₑ": 2.4, "hole_masses_by_direction_mₑ": {"in the ab plane": 1.9, "along c": 6.2}, "hole_density_of_states_mass_mₑ": 12, "effective_density_of_valence_states_at_300_K_per_cm3": 9.9e+20, "valence_top_at": "M", "distance_to_the_next_valence_band_eV": 0.0}, "structure": {"cell": {"a": 3.474, "c": 12.412}, "sites": [["Ag", "2d", "1/3", "2/3", 0.2512], ["Dy", "1a", 0, 0, 0], ["Er", "1b", 0, 0, 0.5], ["O", "2d", "1/3", "2/3", 0.0852], ["O", "2d", "1/3", "2/3", 0.4172]], "relaxed_in": "r²SCAN", "starting_structure": "a calculated one from the Open Quantum Materials Database"}, "ground_state": {"method": "r²SCAN", "program": "our DFT code", "energy_above_hull_meV_per_atom": 2, "magnetic_order_without_4f_moments": "none"}, "run_times": {"this_property": ["Our DFT code, r²SCAN single point with band energies (8 atoms, 98 k-points, bands at 69 k-points): 15 s on 4 vCPUs (Intel Xeon).", "Our DFT code, r²SCAN single point with band energies, 4 runs (8 atoms, 98 k-points): from 7 s (bands at 268 k-points) to 9 s (bands at 251 k-points) on 16 vCPUs (Intel Xeon), summing to 32 s.", "BoltzTraP2, band interpolation and Boltzmann transport (8 atoms, 4 bands, 548 irreducible k-points): 13 s on 4 vCPUs (AMD EPYC).", "Together these used 10 vCPU-minutes."]}}